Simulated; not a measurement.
{"formula": "SrBe3O4", "space_group": "P-62c", "property": "point defect", "of": {"defect": "Sr vacancy"}, "method": {"name": "HSE06 supercell at one k-point, with the atoms held where r²SCAN left them after a search in PBEsol, and corrected for its size", "program": "VASP 6.6.1, with our DFT code for the band gap and the permittivities, and pydefect 0.10.1 for the correction", "known_error": "This sort of defect wasn't checked systematically, but donors' levels deeper than 0.1 eV were 0.3 eV from measured ones on average, and anion vacancies' 0.5 eV; it binds localised holes less deeply than our study in r²SCAN, by up to 2 eV in the widest gaps."}, "notes": ["Charges from +2 to −2 were calculated, in a supercell of 112 atoms whose images lie 10.0 Å apart. There, at one mean-value k-point, away from Γ, VASP relaxed 29 defect structures with PBEsol, and then, with r²SCAN, the best at each charge that the defect held. A relaxation stops, often at its first step in the second functional, once it is predicted to gain under 4 meV more in the first or 8 meV in the second, and that gain is counted. One that runs out of steps may have up to 50 meV left. The size correction (after Kumagai and Oba) uses a static permittivity of 8.0 to 8.8 by axis.", "At a charge of 0 or above, the vacancy's holes can bond the anions around it in many ways. So further starting structures brought those anions together, or moved one towards the empty site. The most promising new structures, if any, were also relaxed in r²SCAN, and count where it finds them clearly lower. A still lower one isn't ruled out.", "The remaining notes are on the crystal's structure and ground state.", "The gap in r²SCAN is typically 20 to 30% too narrow, by our tests."], "caution": "Some of these results are doubtful; see the notes after them.", "structure": {"cell": {"a": 4.587, "c": 8.917}, "sites": [["Sr", "2c", "1/3", "2/3", 0.25], ["Be", "2a", 0, 0, 0], ["Be", "4f", "1/3", "2/3", 0.5711], ["O", "2d", "2/3", "1/3", 0.25], ["O", "6g", 0.3344, 0, 0]], "relaxed_in": "r²SCAN", "starting_structure": "a measured one from the Crystallography Open Database"}, "values": {"host_band_gap_eV": 5.72, "stable_charges": [0, -1, -2], "further_charges_may_be_stable": true, "transition_levels": [{"charges": "0/-1", "above_valence_band_eV": null, "below_conduction_band_eV": null}, {"charges": "-1/-2", "above_valence_band_eV": 1.35, "below_conduction_band_eV": 4.38}]}, "ground_state": {"method": "r²SCAN", "program": "our DFT code", "energy_above_hull_meV_per_atom": 0, "magnetic_order": "none"}, "notes_on_the_results": {"notes": ["VASP then ran HSE06 on two of the defect's structures and on the perfect cell, with the atoms held. Those are the states that were stable in r²SCAN or might become so, and the hybrid hasn't tested any other charge. The valence-band top is the perfect cell's highest level, moved by r²SCAN's step from its k-point to the true top, and the gap of 5.7 eV is HSE06's by our DFT code.", "As the Fermi level rises through the gap, the defect's charge goes from 0 to −1, then −2. (0/−1) isn't settled: at a charge of 0, a further hole may well be held like the one before it, but this method can't show by how much. (−1/−2) lies 1.35 eV above the valence-band top and 4.38 eV below the conduction-band bottom. It isn't known whether the defect can turn positive.", "Counting from the valence-band top, the study from r²SCAN's energies, in the same gap, has (0/−1) not settled; (−1/−2) at 2.08 eV. That study's energy at a charge of −1 isn't plain r²SCAN's, whose self-interaction tends to spread a carrier. The trapped hole's energy is taken from its orbital, as calculated in the same structure without that carrier.", "At a charge of −2, its 9 nearest O (at first 2.65 to 2.70 Å away) move by up to 0.3 Å outwards, and its 8 nearest Be (at first 2.86 to 3.09 Å away) move about 0.05 Å inwards. At a charge of −1, with one unpaired electron and 76% of the atoms' spin on one O, its 9 nearest O (at first 2.65 to 2.70 Å away) move by up to 0.3 Å outwards, and its 8 nearest Be (at first 2.86 to 3.09 Å away) move about 0.05 Å inwards.", "With self-interaction taken out, the study in r²SCAN traps a hole 2.08 eV from the valence-band top, at a charge of −1. Methods can differ by half an eV or more on such a carrier, even on one structure.", "HSE06 often makes so wide a gap too narrow, by a few tenths of an eV or, in the widest, by over 2 eV, so levels may lie further from one edge or both than is given, and one just inside the true gap may be missed."]}, "run_times": {"this_property": ["Our DFT code, r²SCAN single point (16 atoms, 75 k-points): 10 s on 4 vCPUs (AMD EPYC).", "Our DFT code, HSE06 single point with band energies (16 atoms, 48 k-points, bands at 1 k-point): 12 s on 16 vCPUs (AMD EPYC).", "Our DFT code, r²SCAN single point with band energies (16 atoms, 196 k-points, bands at 4 k-points): 14 s on 4 vCPUs (Intel Xeon).", "Our DFT code, r²SCAN DFPT Γ-point phonons, permittivity and Born charges with their ground state (16 atoms, 75 k-points, further k-points of its own for the field's response): 21 s on 16 vCPUs (AMD EPYC).", "pydefect, finite-size charge corrections, 37 runs: 2 to 11 s each on 4 vCPUs, summing to 2.1 min.", "Its runs, timed or not, include those on the perfect crystal, and the semilocal search for the defect's structures."]}}